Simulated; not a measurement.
{"formula": "Y3CuSiS7", "space_group": "P6_3", "property": "point defect", "of": {"defect": "Al on Si's site"}, "method": {"name": "HSE06 supercell at one k-point, with the atoms held where r²SCAN left them after a search in PBEsol, and corrected for its size", "program": "VASP 6.6.1, with our DFT code for the band gap and the permittivities, and pydefect 0.10.1 for the correction", "known_error": "Only two deep acceptors' levels were checked, which were 0.06 and 0.13 eV deeper than measured; it binds localised holes less deeply than our study in r²SCAN, by up to 2 eV in the widest gaps."}, "notes": ["Charges from +1 to −1 were calculated, in a supercell of 48 atoms whose images lie 9.9 Å apart. There, at one mean-value k-point, away from Γ, VASP relaxed ten defect structures with PBEsol, and then, with r²SCAN, the best at each charge that the defect held. A relaxation stops, often at its first step in the second functional, once it is predicted to gain under 4 meV more in the first or 8 meV in the second, and that gain is counted. One that runs out of steps may have up to 50 meV left. The size correction (after Kumagai and Oba) uses a static permittivity of 14.5 to 17.0 by axis.", "This Al has no valence electron left to give once the defect's charge is −1, so at +1 the further holes are on the host's atoms. Only the nearest neighbours are listed, so longer bonds may be left out.", "The remaining notes are on the crystal's structure and ground state.", "r²SCAN puts Cu's and Ag's filled d levels too high, so such a compound's gap is typically 0.6 to 1.1 eV too narrow, and can close."], "caution": "Some of these results are doubtful; see the notes after them.", "values": {"host_band_gap_eV": 2.75, "stable_charges": null, "transition_levels": [{"charges": "+1/0", "above_valence_band_eV": null, "below_conduction_band_eV": null}, {"charges": "0/-1", "above_valence_band_eV": null, "below_conduction_band_eV": null}]}, "structure": {"cell": {"a": 9.887, "c": 5.704}, "sites": [["Y", "6c", 0.1291, 0.3574, 0], ["Cu", "2a", 0, 0, 0.4558], ["Si", "2b", "1/3", "2/3", 0.5892], ["S", "2b", "1/3", "2/3", 0.2209], ["S", "6c", 0.0941, 0.2565, 0.4713], ["S", "6c", 0.1072, 0.5835, 0.7375]], "relaxed_in": "r²SCAN", "starting_structure": "a calculated one from the Materials Project"}, "ground_state": {"method": "r²SCAN", "program": "our DFT code", "energy_above_hull_meV_per_atom": 0, "magnetic_order": "none"}, "notes_on_the_results": {"notes": ["VASP then ran HSE06 on three of the defect's structures and on the perfect cell, with the atoms held. Those are the states that were stable in r²SCAN or might become so, and the hybrid hasn't tested any other charge. The valence-band top is the perfect cell's highest level, moved by r²SCAN's step from its k-point to the true top, and the gap of 2.7 eV is HSE06's by our DFT code.", "As the Fermi level rises through the gap, the defect's charge seems to go from +1 to 0, then −1. (+1/0) isn't settled: at a charge of 0, the study in r²SCAN, with self-interaction taken out, traps its hole, and the hybrid binds it less than that study does, and by under 0.6 eV if at all, on a structure from that study. The charge of +1 may not be stable at all, since the state at a charge of 0 may lie lower. (0/−1) isn't settled: at a charge of 0, the study in r²SCAN, with self-interaction taken out, traps its hole, and the hybrid binds it less than that study does, and by under 0.6 eV if at all, on a structure from that study. Whatever that state's energy, the charges +1 and −1 cross 0.17 eV above the valence-band top and 2.58 eV below the conduction-band bottom, so the acceptor level is at least that deep.", "Counting from the valence-band top, the study from r²SCAN's energies, in the same gap, has (0/−1) at 0.40 eV. That study's energy at a charge of 0 isn't plain r²SCAN's, whose self-interaction tends to spread a carrier. The trapped hole's energy is taken from its orbital, as calculated in the same structure without that carrier.", "At a charge of −1, it has 4 S at 2.19 to 2.24 Å, where Si had 4 S at 2.10 to 2.13 Å. At a charge of +1, it has 4 S at 2.18 to 2.33 Å, where Si had 4 S at 2.10 to 2.13 Å (of which 1 S is now 3.02 Å away), and lies 1.1 Å off the site, and one S atom has moved 1.1 Å off its site, and two S have formed a bond of 2.13 Å.", "With self-interaction taken out, the study in r²SCAN traps a hole 0.40 eV from the valence-band top, at a charge of 0. Methods can differ by half an eV or more on such a carrier, even on one structure.", "These further numbers aren't settled. A state at a charge of 0 isn't counted, since a carrier is bound less than in r²SCAN with its self-interaction taken out. If it is counted, then by HSE06's own states, at +1, 0 and −1, (+1/0) lies 0.05 eV above the valence-band top, and (0/−1) lies 0.29 eV above the valence-band top. The energy of so spread a hole depends on the cell. At its one k-point, the perfect crystal's highest filled level lies 0.14 eV below the valence-band top, and the hole gains up to 0.14 eV by exchange with itself.", "No starting structure put a second hole into the first one's distortion, so a state with two may lie lower than any here, which would deepen its level or add one.", "HSE06 often makes so wide a gap too narrow, by a few tenths of an eV or, in the widest, by over 2 eV, so levels may lie further from one edge or both than is given, and one just inside the true gap may be missed."]}, "run_times": {"this_property": ["Our DFT code, r²SCAN single point (24 atoms, 36 k-points): 24 s on 4 vCPUs (Intel Xeon).", "Our DFT code, HSE06 single point with band energies (24 atoms, 36 k-points, bands at 2 k-points): 3.7 min on 16 vCPUs (Intel Xeon).", "Our DFT code, r²SCAN single point with band energies (24 atoms, 45 k-points, bands at 4 k-points): 35 s on 4 vCPUs (Intel Xeon).", "Our DFT code, r²SCAN DFPT Γ-point phonons, permittivity and Born charges with their ground state (24 atoms, 45 k-points, further k-points of its own for the field's response): 1.9 min on 16 vCPUs (AMD EPYC).", "pydefect, finite-size charge corrections, 15 runs: 1 to 6 s each on 4 vCPUs (AMD EPYC), summing to 46 s.", "Its runs, timed or not, include those on the perfect crystal, and the semilocal search for the defect's structures."]}}